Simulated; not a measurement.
{"formula": "YPS4", "space_group": "I4_1/acd", "property": "point defect", "of": {"defect": "S vacancy", "site": ["S", "32g", 0.0882, 0.1133, 0.0034]}, "method": {"name": "r²SCAN supercell at one k-point, searched from several starting structures in PBEsol, corrected for its size, and set against HSE06's band edges", "program": "VASP 6.6.1, with our DFT code for the band edges and the permittivity, and pydefect 0.10.1 for the correction", "known_error": "Seven anion vacancies' levels were 0.6 eV from measured ones on average; formation energies were 0.5 eV off for Schottky and Frenkel pairs, nearly all in halides, and a like calculation of neutral oxygen vacancies was 0.8 eV off."}, "notes": ["The remaining notes are on the crystal's structure and ground state.", "The gap in r²SCAN is typically 20 to 30% too narrow, by our tests."], "caution": "Some of these results are doubtful; see the notes after them.", "structure": {"origin_choice": 2, "cell": {"a": 10.74, "c": 19.095}, "sites": [["Y", "8a", 0, 0.25, 0.375], ["Y", "8b", 0, 0.25, 0.125], ["P", "16e", 0.0377, 0, 0.25], ["S", "32g", 0.0661, 0.0043, 0.8391], ["S", "32g", 0.0882, 0.1133, 0.0034]], "relaxed_in": "r²SCAN", "starting_structure": "a measured one from the Crystallography Open Database"}, "values": {"host_band_gap_eV": 3.21, "stable_charges": [2, 1, 0], "further_charges_may_be_stable": true, "transition_levels": [{"charges": "+2/+1", "above_valence_band_eV": 0.75, "below_conduction_band_eV": 2.46}, {"charges": "+1/0", "above_valence_band_eV": 1.08, "below_conduction_band_eV": 2.13}], "formation_energy_with_fermi_level_at_valence_band_top_eV": {"+2": -0.93, "+1": -0.18, "0": 0.89}, "formation_energy_with_fermi_level_in_mid_gap_eV": 0.89, "growth_for_these_energies": {"favours_the_defect": "most", "chemical_potentials_from_elements_at_0_K_eV": {"S": -0.53}, "in_equilibrium_with": ["elemental P", "solid Y₂S₃ (structure by analogy)"]}, "opposite_growth": {"chemical_potentials_from_elements_at_0_K_eV": {"S": 0.0}, "in_equilibrium_with": ["elemental S"], "adds_to_formation_energy_eV": 0.52}, "unpaired_electrons": {"+2": 0, "+1": 1, "0": 0}, "capture_of_a_carrier": {"charge_before": 1, "captures": "electron", "zero_phonon_line_eV": 2.13, "relaxation_energy_eV": 0.97, "mean_phonon_energy_meV": 39, "huang_rhys_factor": 24.6, "classical_barrier_to_nonradiative_capture_eV": 0.35, "emission_peak_if_radiative_eV": 1.16, "emission_width_at_300_K_eV": 0.57}}, "ground_state": {"method": "r²SCAN", "program": "our DFT code", "energy_above_hull_meV_per_atom": 0, "magnetic_order": "none"}, "notes_on_the_results": {"notes": ["Charges from +2 to 0 were calculated, in a supercell of 48 atoms whose images lie 10.7 Å apart. There, at one mean-value k-point, away from Γ, VASP relaxed six defect structures with PBEsol, and then, with r²SCAN, the best at each charge that the defect held. A relaxation stops, often at its first step in the second functional, once it is predicted to gain under 4 meV more in the first or 8 meV in the second, and that gain is counted. One that runs out of steps may have up to 50 meV left. The size correction (after Kumagai and Oba) uses a static permittivity of 10.3 to 11.8 by axis. Of two sites it is on the one that is lowest at a charge of +2, by 0.42 eV in PBEsol. Its other charges were started only there, and on another site its levels may differ.", "Aligned by the mean electrostatic potential, HSE06's valence-band top lies 0.41 eV below r²SCAN's, and its conduction-band bottom 0.23 eV above r²SCAN's, whose gap is 2.57 eV with the supercell's settings. Unless it is said below, a deep level stays put while those edges move, so its depth changes by that edge's shift.", "At a charge of +2, its nearest P (at first 2.04 Å away) moves about 0.45 Å outwards. At a charge of +1, with one unpaired electron and 90% of the atoms' spin on one P and three S, its nearest P (at first 2.04 Å away) moves by under 0.05 Å on average. At a charge of 0, its nearest P (at first 2.04 Å away) moves about 0.35 Å inwards.", "At a charge of +1 the defect can capture an electron from the conduction-band bottom, which frees 2.13 eV. The atoms then move, by 3.7 amu^½ Å in mass-weighted distance, and give 0.97 eV to phonons, so the emission peaks at 1.16 eV. Of that relaxation, 0.17 eV is the correction for the cell's size, mostly for the ions' polarisation beyond it. The motion and its forces are only those within the cell. By the forces that set off that motion, the phonons' mean energy is 39 meV, and so the Huang–Rhys factor is 25. That makes the band 0.46 eV wide at half its height in the cold, and 0.57 eV at 300 K. The two states' parabolas cross 0.35 eV up, which is the classical barrier to capture without light. Any error in HSE06's gap passes into these energies. Stiff modes rule the phonons' mean energy, so the Huang–Rhys factor is a lower bound. The electron is taken from its band's edge, though by this method it first traps itself in this crystal, by perhaps 0.21 eV, which would lower the zero-phonon line by as much. In our tests in GaN, this method's emission peaks were 0.15 to 0.9 eV too low.", "No run was made at a negative charge, since the search stops where PBEsol shows no level of the defect's own for more electrons, so such a state isn't ruled out.", "A separate search, for the crystal's doping limits, found this defect lower, with a formation energy at the valence-band top of 3.94 eV at a charge of −1 and 6.71 eV at −2, though perhaps on another site. So a stable charge or a level may be missing or wrong here.", "With the Fermi level less than 0.47 eV above the valence-band top its energy is below zero, so it would form until it had pushed the Fermi level back.", "HSE06 often makes so wide a gap too narrow, by a few tenths of an eV or, in the widest, by over 2 eV, so levels may lie further from one edge or both than is given, and one just inside the true gap may be missed. The edges' error also passes into the formation energies of charged states, and of those with a shallow or localised carrier.", "The remaining notes are on the crystal's structure and ground state.", "Only estimates put some other structures of this formula higher, so one may still be lower. They rest on stored DFT results in our DFT code's r²SCAN+rVV10, shifted by a fit to the scale of our DFT code's r²SCAN. Only the shift depends on structures that a learned potential relaxed."]}, "run_times": {"this_property": ["Our DFT code, r²SCAN single point (48 atoms, 16 k-points): 24 s on 4 vCPUs (Intel Xeon).", "Our DFT code, HSE06 single point with band energies (48 atoms, 2×2×2 k-mesh, bands at 2 k-points): 3.5 min on 32 vCPUs (Intel Xeon).", "Our DFT code, r²SCAN single point with band energies (48 atoms, 16 k-points, bands at 4 k-points): 15 s on 16 vCPUs (Intel Xeon).", "Our DFT code, r²SCAN DFPT Γ-point phonons, permittivity and Born charges with their ground state (48 atoms, 16 k-points, further k-points of its own for the field's response): 2.5 min on 16 vCPUs (AMD EPYC).", "pydefect, finite-size charge corrections, 8 runs: 2 to 3 s each on 4 vCPUs, summing to 21 s.", "Its runs, timed or not, include those on the perfect crystal, and any on an element, but not those behind its hull of competing phases."]}}